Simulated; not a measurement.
{"formula": "CaAg6F8", "space_group": "R-3", "property": "large polarons", "method": {"name": "r²SCAN, by Fröhlich's model and Feynman's solution of it, from the band masses, the Born charges and the vibrations at Γ", "program": "dft", "known_error": "In our tests on six simple semiconductors and halides, the electrons' coupling lay within 20% of the value that follows from measurements in five (listed by Devreese, arXiv:cond-mat/0004497) and was half of it in CuCl (whose measured phonon we took from memory), and holes, edges of d or f bands and compounds of Pb, Bi or Po weren't tested."}, "notes": ["Masses are in electron masses, at the polar phonons' energy from each band edge, and α is the Fröhlich coupling. The model leaves out short-range forces, which can trap a carrier whatever its α.", "Here k is in the reciprocal vectors of the cell that is given.", "The remaining notes are on the crystal's structure and ground state.", "r²SCAN puts Cu's and Ag's filled d levels too high, so such a compound's gap is typically 1 to 2 eV too narrow, and can close."], "caution": "Some of these results are doubtful; see the notes after them.", "structure": {"cell": {"a": 9.761, "c": 7.941}, "sites": [["Ag", "18f", -0.006, 0.2221, 0.3642], ["Ca", "3a", 0, 0, 0], ["F", "6c", 0, 0, 0.3049], ["F", "18f", 0.0472, 0.8031, 0.1074]], "relaxed_in": "r²SCAN", "starting_structure": "a calculated one from the Alexandria database"}, "values": {"electron_frohlich_coupling": 3.58, "electron_polaron_binding_meV": 106, "electron_polaron_mass_m_e": 1.2, "hole_frohlich_coupling": 21.4, "hole_polaron_binding_meV": null, "hole_polaron_mass_m_e": null, "mean_longitudinal_polar_phonon_meV": 28}, "ground_state": {"method": "r²SCAN", "program": "dft", "energy_above_hull_meV_per_atom": 63, "magnetic_order": "none"}, "notes_on_the_results": {"notes": ["ε∞ is 3.55 and ε₀ is 15.3, and 1/ε∞ − 1/ε₀, as a mean over directions, is 0.212. The longitudinal polar modes that screen most lie between 9 and 46 meV. One mean stands for them only roughly.", "Electrons, at Γ: the conductivity mass is 0.53, and α uses ⟨√m⟩² = 0.53. Summed over the polar modes, α is 3.58, and with a mean phonon of 28 meV the length √(ħ/2mω) is 16.0 Å. The polaron is bound by 106 meV, and its mass is 1.2.", "Holes, at a point near k = (0.4, −0.07, 0.12): the conductivity mass is 14, and α uses ⟨√m⟩² = 19, over 2 bands. Summed over the polar modes, α is 21.41, and with a mean phonon of 28 meV the length √(ħ/2mω) is 2.7 Å. The polaron is bound by 1450 meV, and its mass is 110000. With the band's anisotropy, the coupling is taken to add to the polaron's mass as α = 25.72 would in a round band. The bands' mixing, which is left out, would make the polaron heavier. By direction and band, the masses run from about 5.9 to 86 or more, so one mass stands for them only roughly. The polaron's binding and mass count as no value, since so strongly coupled a carrier may well trap itself and hop, which a large polaron's model doesn't describe. At Γ the valence bands are within 0.02 eV of this edge, which a parabola with that conductivity mass wouldn't be, so the holes' values are rough.", "With so narrow a calculated gap, ε∞ and a light band's mass can be far off, and the polarons' values with them."]}, "run_times": {"this_property": ["r²SCAN DFPT Γ-point phonons, permittivity and Born charges with their ground state (15 atoms, 100 k-points, further k-points of its own for the field's response): 1.7 min on 16 vCPUs (Intel Xeon).", "r²SCAN single point with band energies, 2 runs (15 atoms, 54 k-points): 10 s (bands at 77 k-points) and 24 s (bands at 393 k-points) on 16 vCPUs (Intel Xeon).", "r²SCAN single point with band energies (15 atoms, 54 k-points, bands at 1 k-point): 11 s on 4 vCPUs (Intel Xeon).", "Together these used 37 vCPU-minutes."]}}